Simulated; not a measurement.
{"property": "core-level binding energies and their shifts (XPS)", "surface": "bare α-Al₂O₃(0001)", "species": "HF (hydrogen fluoride), after a reaction on the surface. It is split into F (bonded to the surface's Al) and H (bonded to the surface's O). Within the adsorbate 1 F–H bond opened.", "structure_from": "r²SCAN+rVV10 in our DFT code relaxed it, after a search with a learned potential. That search was for the whole adsorbate and met this product on the way, so other products may lie lower, and the barrier to it wasn't calculated. In that functional it lies at -2.45 eV from the clean slab and the free adsorbate.", "series": ["Core levels of the products of the adsorption of the hydrides of C, N, O and F on bare α-Al₂O₃(0001), changing the element", "Core levels of the products of the adsorption of the hydrogen halides on bare α-Al₂O₃(0001), changing the halogen", "Core levels of the products of the adsorption of fluorinating gases on bare α-Al₂O₃(0001), changing the gas", "Core levels of the products of the adsorption of HF on bare oxides, changing the oxide", "Core levels of the products of the adsorption of HF on bare Al₂O₃, changing its form and face", "Core levels of the products of the adsorption of HF on α-Al₂O₃(0001), changing how the surface is ended"], "slab": "The slab was cut from the bulk crystal, with 4 Al–O₃–Al layers, of which the lowest is held. Its back is bare and relaxed. Here its cell has 56 Al, 84 O, F and H in all, on 1.37 nm², which makes 0.73 of the added species per nm².", "definition": "A binding energy is the energy that takes one electron out of that atom's core shell, with the other electrons relaxed and the nuclei held, as in the main line of an X-ray photoelectron spectrum (XPS). It counts from the clean face's vacuum level, with the substrate's own lines held where they are on the clean face, as spectra are aligned in practice. A measured spectrum counts from the sample's Fermi level, and so lies several eV lower, so it's the distances between the lines here, the substrate's included, that compare with one. A shift is this line less the other, so that a positive one is a higher binding energy. Its initial-state part is the change in the depth of the shell's Kohn–Sham level without a hole, and its final-state part is the rest, which is negative where the hole is better screened. Satellites, multiplets and vibrations are left out.", "method": "Plane-wave PAW DFT in VASP 6.6.1, in r²SCAN, HSE06 and PBEsol, all on that one structure, with a cutoff of 450 eV, real-space projectors, Gaussian smearing of 0.05 eV, the Γ point, and the Coulomb kernel cut off across the vacuum. The PAW files are Al_GW, O, F and H. Each energy is the difference of two self-consistent total energies, with and without the hole (ΔSCF). The hole is spherical and has no spin, and the rest of the core is frozen. The runs have no spin. The electron leaves the slab. Our own classical correction turns the thin slab, with a hole in every cell, into a thick solid with one hole. It treats the hole as a charge in a layered dielectric (after Komsa and Pasquarello, Phys. Rev. Lett. 110, 095505, 2013), whose permittivity is the slab's own answer to a field in r²SCAN. With a hole the bands' fillings are held, with few or no empty bands, so VASP's warnings of too few bands and of their order are expected. The energy is minimised until a step gains under 3 meV, or for at most 16 steps (twice, if those still gain over 30), in PBEsol from the ground state's orbitals, and then in each other functional from the last one's. That aims at the state which grows out of the ground state, though where the hole pulls an empty level down, electrons can drift into it. Charges are Bader's, from critic2, and count the hole's own. They're only a rough guide to a shift, since a hole makes its atom's basin swell, and the border between two atoms of one element moves easily. So a species' gain of Bader electrons overstates what the hole draws from the slab, most of all where its atom is bonded to the surface. A bond here is a distance within about 0.4 Å of the sum of two covalent radii.", "scale": "The calculation gives only differences, so each functional is made to match one measured line of each element, which no shift depends on: F 1s at 694.31 eV in HF gas (as given by Beach, 1985); Al 2p3/2 at 72.7 eV from the Fermi level in aluminium (as given by Preobrajenski et al., 2021), with HSE06 made to match r²SCAN on AlCl3 gas instead; O 1s at 539.9 eV in H2O gas (as given by Ozaki et al., 2016). ", "known_errors": "Our lab check was on OH, water and small molecules on oxides, half of them on TiO₂. r²SCAN missed 14 measured shifts between two lines of one element in one sample by 0.30 eV on average, or 11% of their mean size (HSE06 by 0.31 eV and PBEsol by 0.29 eV), and by 1.1 at most, and had the right sign in 14 of the 14 of 0.2 eV or more. It missed 4 distances between lines of unlike elements by 0.34 eV on average, or 0.16% (HSE06 by 0.26 eV and PBEsol by 0.53 eV), and by 0.5 at most. That met our own marks. It had no case like this one, with such a species on this sort of substrate, so these values' errors may be larger. The scale of Al is set in a metallic crystal, and carries over to other materials less well. On such scales r²SCAN's binding energies of gases were off from measurements by -0.1 to +0.1 eV for Sn, -1.2 to -0.3 eV for Ti, -1.1 to -0.3 eV for Cr, +0.3 to +0.4 eV for Fe and +0.2 to +0.9 eV for Co (at most 0.3%), and no other element was tested. A distance between such a line and another element's has that error too, and shifts between like compounds should be surer. On the molecules by which we chose the PAW files, r²SCAN's shifts differed on average from those of all-electron PySCF, whose whole core relaxes, by 0.03 eV for F (3%; 8 molecules; 0.01 eV in the final-state part alone), 0.15 eV for Al (6%; 6 molecules; 0.09 eV in the final-state part alone) and 0.03 eV for O (2%; 8 molecules; 0.05 eV in the final-state part alone). In tests on a few insulators and semiconductors, a line moved by 0.03 eV on average and 0.16 at most with the holes twice as far apart, at the same coverage (21 holes, in PBEsol); by 0.03 eV on average and 0.10 at most with a thicker slab (9 holes, in PBEsol); by 0.01 eV on average and 0.08 at most with a finer k-mesh (15 holes, in PBEsol); by 0.03 eV on average and 0.13 at most with a cutoff of 600 eV and exact projectors (9 holes, in r²SCAN). Between our thin slabs of one compound, the distance of the substrate's own lines from each other varies by up to about 0.4 eV (0.7 in SrTiO₃). No shift of a surface species from a free molecule was checked against measurements, and such a one also has the error of the face's vacuum level. The lines are for this coverage, and include the field of the species in the other cells. In three PBEsol tests outside metals, a quarter of the coverage moved a line by 0.14 to 0.37 eV, or 14 to 27% of the species' change to the vacuum level. A line also depends on its structure: bonds 0.02 Å shorter moved one molecule's Hf 4f by 0.22 eV.", "substrate": {"about": "Its own lines are of a hole on one atom near the clean slab's middle, which is only 3 Å under its outermost atoms, moved by their initial-state shifts to the mean of that element's atoms there.", "binding_energy_eV": {"Al 2p3/2": {"r²SCAN": 78.69, "HSE06": 78.57, "PBEsol": 78.47}, "O 1s": {"r²SCAN": 535.34, "HSE06": 535.24, "PBEsol": 535.46}}, "electronic_permittivity_in_the_slab's_middle_in_r²SCAN": 3.2, "change_of_the_vacuum_level_from_the_clean_face's_in_r²SCAN_eV": 0.63}, "lines": [{"line": "F 1s", "atom": "F1", "which_is": "F, bonded to Al of the surface", "atoms_like_it_with_itself": 1, "bond_lengths_ang": {"surface Al": [1.66]}, "height_over_the_clean_face's_outermost_heavy_atom_ang": 2.2, "binding_energy_eV": {"r²SCAN": 689.57, "HSE06": 689.48, "PBEsol": 689.61}, "shifts": [{"from": "free HF's F bonded to H", "eV": {"r²SCAN": -4.74, "HSE06": -4.83, "PBEsol": -4.7}, "initial-state_part_in_r²SCAN_eV": -2.45, "final-state_part_in_r²SCAN_eV": -2.29}], "in_r²SCAN": {"bader_charge_without_and_with_the_hole_e": [-0.86, 0.02], "species'_gain_of_bader_electrons_with_the_hole": 0.12, "correction_for_the_hole's_images_already_included_eV": 2.46}}, {"line": "Al 2p3/2", "atom": "Al2", "which_is": "surface Al bonded to 3 O, and to F of the species", "atoms_like_it_with_itself": 1, "bond_lengths_ang": {"O": [1.72, 1.72, 1.88], "species F": [1.66]}, "height_over_the_clean_face's_outermost_heavy_atom_ang": 0.5, "binding_energy_eV": {"r²SCAN": 78.59, "HSE06": 78.54, "PBEsol": 78.48}, "shifts": [{"from": "the substrate's own line", "eV": {"r²SCAN": -0.1, "HSE06": -0.04, "PBEsol": 0.0}, "initial-state_part_in_r²SCAN_eV": -0.82, "final-state_part_in_r²SCAN_eV": 0.72}], "in_r²SCAN": {"bader_charge_without_and_with_the_hole_e": [2.5, 3.01], "correction_for_the_hole's_images_already_included_eV": 2.23}}, {"line": "O 1s", "atom": "O3", "which_is": "surface O bonded to H and 3 Al", "atoms_like_it_with_itself": 1, "bond_lengths_ang": {"H": [0.97], "Al": [1.88, 1.89, 2.08]}, "height_over_the_clean_face's_outermost_heavy_atom_ang": -0.1, "binding_energy_eV": {"r²SCAN": 538.0, "HSE06": 537.92, "PBEsol": 538.0}, "shifts": [{"from": "the substrate's own line", "eV": {"r²SCAN": 2.66, "HSE06": 2.68, "PBEsol": 2.53}, "initial-state_part_in_r²SCAN_eV": 1.78, "final-state_part_in_r²SCAN_eV": 0.88}], "in_r²SCAN": {"bader_charge_without_and_with_the_hole_e": [-1.55, -0.94], "correction_for_the_hole's_images_already_included_eV": 2.15}}], "agreement_of_the_functionals": {"shifts_whose_sign_they_agree_on": 2, "shifts_whose_sign_they_disagree_on": 0, "other_shifts_within_0.1_eV_of_zero_in_one_or_more": 1, "their_mean_span": "0.13 eV, or 5% of the shifts' mean size"}, "clean_face's_top_atoms'_binding_energies_in_r²SCAN_eV": ["Al bonded to 3 O, 0.0 Å deep: 79.04", "O bonded to 3 Al, 0.1 Å deep: 535.48", "Al bonded to 6 O, 1.0 Å deep: 78.19", "Al bonded to 6 O, 1.3 Å deep: 78.65"], "structure": {"about": "In Å, with z along the outward normal. The atoms with lines are numbered, and the rest of the species and the slab's nearest atoms follow.", "cell_ang": [[12.576, 0.0, 0.0], [-6.288, 10.891, 0.0], [0.0, 0.0, 19.0]], "atoms": ["F1 0.00 0.00 0.00", "Al2 -0.21 0.12 -1.64", "O3 1.45 -0.51 -2.25", "H 1.89 -0.93 -1.49", "O -0.34 1.68 -2.36", "O -1.32 -0.97 -2.38", "Al 2.63 0.61 -3.22", "Al 1.71 -2.07 -3.58", "O 0.58 -2.94 -2.35", "O 3.10 -2.53 -2.37", "O 2.92 -0.89 -4.46", "O 1.25 1.02 -4.46", "O 2.23 2.10 -2.32", "O 4.12 0.15 -2.35", "O 0.17 -1.58 -4.50", "O -2.98 1.02 -2.33", "Al -1.84 2.11 -3.20", "Al -0.95 -2.50 -3.19", "Al -2.72 -0.46 -3.48", "Al 4.46 -1.51 -2.55", "O -1.60 0.69 -4.51", "Al 0.81 2.63 -3.45", "Al -0.07 0.06 -5.34"]}, "run_times": ["the ground state of a slab in VASP, in PBEsol and then r²SCAN and then HSE06, with its answer to a field (142 atoms): 1,816 s on 16 vCPUs (AMD EPYC).", "a core hole of a slab in VASP, in PBEsol and then r²SCAN and then HSE06, 3 runs (142 atoms): 678 to 1,023 s each on 16 vCPUs (AMD EPYC, Intel Xeon)."]}